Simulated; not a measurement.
{"formula": "Er5Sb3", "space_group": "P6_3/mcm", "property": "phonon spectrum", "method": {"name": "harmonic phonons by finite displacements in r²SCAN+rVV10", "program": "Our DFT code for the forces and phonopy 4.13 for the interpolation, with our own scripts for the force constants and sums", "known_error": "In our tests on crystals that r²SCAN makes magnetic metals, the highest optical frequency at Γ, without any longitudinal shift, was typically 4% from the measured one and at worst 19% (12 crystals), but it gave a stable ferromagnet (hcp Co) a large imaginary mode in two programs."}, "notes": ["The force constants are from frozen waves at 4 distinct wavevectors, on a superlattice that is at least 12 Å across.", "The electrons are smeared by 0.15 eV, which weakens any anomaly that comes from the Fermi surface.", "The sums over the modes are given whether or not the crystal survives to each temperature, and leave out anharmonicity, thermal expansion, the electrons' part and the spins' part.", "The sums also lack the part of the 4f electrons that are held in the core.", "The k-points can move a metal's low modes far: in our tests a denser mesh raised one by half in one metal, and made a large imaginary one real in another.", "The spectrum is that of this magnetic state, and weak moments that the real metal lacks could hide an instability.", "An instability that the Fermi surface causes between the calculated wavevectors could be missed, as could a weak one to a uniform strain.", "The Debye temperature is that of a Debye spectrum with the same mean frequency, and can lie far from the usual one, which rests on the sound waves.", "The dispersion's lines are in the reciprocal axes of the conventional cell, and run from Γ up to the wave that doubles the primitive cell. A point with * is interpolated, which is least sure for the lowest branches, and can make a real mode imaginary.", "Our tests of these vibrations against measurement had no crystal with a partly filled 4f shell in the core.", "The values leave out spin–orbit coupling.", "The remaining notes are on the crystal's structure and ground state.", "Er is calculated as trivalent, with its 4f electrons held in the core, so their moment and levels are left out. Its PAW file is pslibrary's, regenerated with an added f projector that was set by agreement with VASP.", "The ground state's values with spin–orbit coupling are our DFT code's without it, plus the changes that VASP finds in r²SCAN, since our DFT code can't add it with our PAW files that hold 4f electrons in the core."], "caution": "The crystal's structure or ground state is in some doubt; see the notes after the results.", "values": {"has_imaginary_modes": false, "highest_frequency_cm-1": 178, "optical_frequencies_at_gamma_cm-1": [62, 62, 73, 73, 74, 74, 79, 79, 81, 81, 81, 83, 83, 84, 89, 89, 90, 93, 101, 101, 105, 105, 107, 108, 112, 112, 112, 112, 129, 134, 134, 138, 138, 142, 151, 151, 154, 154, 158, 162, 162, 164, 168, 168, 178], "frequencies_at_zone_boundary_cm-1": {"M": [38, 41, 51, 52, 64, 65, 67, 70, 72, 76, 78, 79, 82, 83, 86, 86, 86, 87, 89, 90, 91, 93, 97, 105, 106, 106, 109, 109, 111, 111, 112, 129, 132, 135, 135, 136, 141, 145, 148, 149, 153, 163, 166, 166, 168, 170, 171, 173], "A": [55, 55, 55, 55, 72, 72, 73, 73, 73, 73, 77, 77, 77, 77, 86, 86, 86, 86, 87, 87, 87, 87, 95, 95, 107, 107, 107, 107, 117, 117, 121, 121, 122, 122, 122, 122, 141, 141, 156, 156, 156, 156, 165, 165, 165, 165, 171, 171], "L": [61, 61, 65, 65, 68, 68, 71, 71, 76, 76, 77, 77, 78, 78, 80, 80, 82, 82, 86, 86, 95, 95, 99, 99, 106, 106, 106, 106, 114, 114, 117, 117, 122, 122, 123, 123, 141, 141, 153, 153, 153, 153, 167, 167, 168, 168, 169, 169]}, "dispersion_cm-1": {"(ζ, 0, 0)": {"ζ = 0": [0, 0, 0, 62, 62, 73, 73, 74, 74, 79, 79, 81, 81, 81, 83, 83, 84, 89, 89, 90, 93, 101, 101, 105, 105, 107, 108, 112, 112, 112, 112, 129, 134, 134, 138, 138, 142, 151, 151, 154, 154, 158, 162, 162, 164, 168, 168, 178], "ζ = 1/4*": [22, 22, 41, 60, 64, 66, 66, 72, 73, 75, 79, 79, 82, 82, 83, 85, 87, 88, 89, 90, 98, 98, 101, 102, 102, 104, 108, 108, 111, 115, 116, 131, 135, 135, 136, 136, 139, 146, 147, 155, 155, 160, 162, 163, 168, 169, 170, 175], "ζ = 1/2": [38, 41, 51, 52, 64, 65, 67, 70, 72, 76, 78, 79, 82, 83, 86, 86, 86, 87, 89, 90, 91, 93, 97, 105, 106, 106, 109, 109, 111, 111, 112, 129, 132, 135, 135, 136, 141, 145, 148, 149, 153, 163, 166, 166, 168, 170, 171, 173]}, "(ζ, ζ, 0)": {"ζ = 0": [0, 0, 0, 62, 62, 73, 73, 74, 74, 79, 79, 81, 81, 81, 83, 83, 84, 89, 89, 90, 93, 101, 101, 105, 105, 107, 108, 112, 112, 112, 112, 129, 134, 134, 138, 138, 142, 151, 151, 154, 154, 158, 162, 162, 164, 168, 168, 178], "ζ = 1/3*": [46, 46, 46, 53, 53, 58, 67, 77, 77, 78, 78, 83, 83, 86, 86, 86, 87, 90, 90, 91, 91, 91, 98, 103, 103, 104, 105, 106, 108, 108, 119, 132, 132, 133, 134, 134, 136, 144, 150, 150, 162, 162, 162, 165, 165, 172, 173, 173], "ζ = 1/2": [38, 41, 51, 52, 64, 65, 67, 70, 72, 76, 78, 79, 82, 83, 86, 86, 86, 87, 89, 90, 91, 93, 97, 105, 106, 106, 109, 109, 111, 111, 112, 129, 132, 135, 135, 136, 141, 145, 148, 149, 153, 163, 166, 166, 168, 170, 171, 173]}, "(0, 0, ζ)": {"ζ = 0": [0, 0, 0, 62, 62, 73, 73, 74, 74, 79, 79, 81, 81, 81, 83, 83, 84, 89, 89, 90, 93, 101, 101, 105, 105, 107, 108, 112, 112, 112, 112, 129, 134, 134, 138, 138, 142, 151, 151, 154, 154, 158, 162, 162, 164, 168, 168, 178], "ζ = 1/4*": [29, 29, 46, 67, 67, 71, 71, 72, 72, 76, 76, 80, 80, 80, 80, 84, 84, 85, 85, 90, 91, 94, 94, 105, 105, 109, 109, 110, 110, 116, 116, 120, 130, 130, 134, 135, 139, 149, 153, 153, 155, 155, 163, 163, 167, 167, 167, 175], "ζ = 1/2": [55, 55, 55, 55, 72, 72, 73, 73, 73, 73, 77, 77, 77, 77, 86, 86, 86, 86, 87, 87, 87, 87, 95, 95, 107, 107, 107, 107, 117, 117, 121, 121, 122, 122, 122, 122, 141, 141, 156, 156, 156, 156, 165, 165, 165, 165, 171, 171]}}, "density_of_states": {"bin_width_cm-1": 10, "percent_of_modes": [0, 0, 0, 1, 1, 3, 8, 12, 14, 8, 9, 7, 5, 6, 4, 7, 10, 3]}, "mean_frequency_cm-1": 107, "mean_frequency_by_element_cm-1": {"Er": 98, "Sb": 124}, "debye_temperature_of_the_mean_frequency_K": 206, "widest_gap_cm-1": 0, "zero_point_energy_meV_per_atom": 20.0, "vibrational_free_energy_meV_per_atom": {"50 K": 19, "100 K": 12, "200 K": -15, "298 K": -55, "600 K": -220, "1000 K": -499}, "vibrational_entropy_J_per_K_mol_atoms": {"50 K": 6.6, "100 K": 18.2, "200 K": 33.6, "298 K": 43.2, "600 K": 60.4, "1000 K": 73.1}, "isochoric_heat_capacity_J_per_K_mol_atoms": {"50 K": 12.4, "100 K": 20.3, "200 K": 23.6, "298 K": 24.3, "600 K": 24.8, "1000 K": 24.9}, "isochoric_specific_heat_at_298_K_J_per_g_K": 0.162, "mean_on_site_force_constant_N_per_m": {"Er": 104, "Sb": 120}, "rms_displacement_along_one_axis_at_298_K_Å": {"Er": 0.083, "Sb": 0.08}, "rms_displacement_along_one_axis_at_0_K_Å": {"Er": 0.034, "Sb": 0.036}, "rms_displacement_by_axis_at_298_K_Å": {"Er": {"c": 0.086, "perpendicular to c": 0.081}, "Sb": {"c": 0.089, "perpendicular to c": 0.075}}}, "structure": {"cell": {"a": 8.823, "c": 6.177}, "sites": [["Er", "4d", "1/3", "2/3", 0], ["Er", "6g", 0.2471, 0, 0.25], ["Sb", "6g", 0.6118, 0, 0.25]], "relaxed_in": "r²SCAN+rVV10", "starting_structure": "a calculated one from the Materials Project"}, "ground_state": {"method": "r²SCAN+rVV10", "program": "our DFT code", "energy_above_hull_meV_per_atom": 0, "magnetic_order_without_4f_moments": "ferromagnetic", "kind_of_order_is_decided_in_this_method": false}, "notes_on_the_results": {"notes": ["The zone's boundary is listed only where a wave doubles the cell. The softest mode there has 69% of its kinetic energy on Er and 31% on Sb, and moves the atoms mostly along c.", "The spectrum has no gap wider than 6 cm⁻¹.", "The forces are those of its calculated ferromagnetic order at 0 K.", "The remaining notes are on the crystal's structure and ground state.", "The magnetic order is undecided, since a rougher run with opposed spins, which are slight within the atomic spheres, ended near or below parallel spins and wasn't followed up. DFT often gives a metal weak moments, outside its 4f shells, that the real one lacks, so this one's may not be real. In the real crystal, ordered 4f spins can induce such weak moments, and set their order."]}, "run_times": {"this_property": ["Our DFT code, r²SCAN+rVV10 single point, 25 runs (spin-polarised): from 77 s (16 atoms, 288 k-points) to 28 min (32 atoms, 144 k-points) on 16 vCPUs (Intel Xeon), summing to 5.8 h.", "phonopy, phonon spectrum and thermal properties from given force constants (16 atoms): 2 s on 4 vCPUs (AMD EPYC).", "phonopy, phonon density of states from given force constants (16 atoms): 2 s on 4 vCPUs (AMD EPYC).", "phonopy, phonon dispersion from given force constants (16 atoms): 2 s on 4 vCPUs (AMD EPYC).", "Together these used 93 vCPU-hours."]}}